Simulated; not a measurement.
{"formula": "Th3N4", "space_group": "R-3m", "property": "lattice thermal conductivity", "of": {"temperature_K": 600}, "method": {"name": "the phonons' Boltzmann equation with three-phonon, four-phonon and isotope scattering, and wave-like tunnelling between branches, on forces from r²SCAN", "program": "The DFT code, phono3py 4.13 and FourPhonon 1.3, with our own scripts for the force constants", "known_error": "In our test of r²SCAN near 300 K on 7 crystals with such strongly damped phonons, it was typically a factor of 1.4 from the measured value, and mostly too low."}, "notes": ["The conductivity is a mean over directions, for the perfect lattice as it is at 0 K, whether or not that survives to this temperature.", "The force constants were fitted to the forces in 114 randomly displaced supercells, with Born charges found by perturbation theory with r²SCAN.", "The strongest bonds set the cubic forces' share, which says little of a loosely held atom.", "The carriers' medians are weighted by the heat that each mode carries, and that of the free path needn't be the product of the other two. These medians follow whichever modes still carry the heat, so more scattering can raise them.", "Branches are counted from the lowest at each wavevector.", "The phonons' mesh has 1,521 wavevectors, and a listed mode's share of the heat is that of all its equivalent wavevectors together. The modes nearest Γ also stand for the longer waves that the mesh misses, so their shares, and those of the lowest frequencies, depend on the mesh. The four-phonon rates are sampled at random, so the lifetime and share of a mode that is scattered mostly that way can be far off.", "Tunnelling between branches is in the conductivity, and is left out of the shares of the heat and of the medians.", "The grains' walls are taken to scatter every phonon. The values by axis within one grain have the bulk crystal's tunnelling.", "An element's sites are numbered in the order in which the structure lists them.", "Wavevectors q are in the reciprocal axes of the conventional cell.", "The vibrations are calculated without spin–orbit coupling, which can shift them with such heavy atoms.", "The remaining notes are on the crystal's structure and ground state.", "The gap in r²SCAN is typically 20 to 30% too narrow, by our tests."], "caution": "Some of these results are doubtful; see the notes after them.", "values": {"conductivity_W_per_m_K": 2.8, "conductivity_by_axis_W_per_m_K": {"a": 3.0, "b": 3.0, "c": 2.4}, "isotopically_pure_conductivity_W_per_m_K": 2.8, "conductivity_in_100_nm_grains_W_per_m_K": 2.2, "conductivity_by_axis_within_one_100_nm_grain_W_per_m_K": {"a": 2.5, "b": 2.5, "c": 1.8}, "frequency_below_which_heat_is_carried_in_100_nm_grains_cm-1": {"50%": 65, "90%": 369}, "percent_of_heat_by_the_lowest_three_branches_in_100_nm_grains": 55, "lattice_thermal_diffusivity_mm2_per_s": 1.2, "isochoric_heat_capacity_MJ_per_m3_K": 2.32, "heat_carriers": {"median_free_path_nm": 12, "median_speed_km_per_s": 2.6, "median_lifetime_ps": 5.5, "percent_of_heat_capacity_that_carries_half_the_heat": 1.4}, "frequency_below_which_heat_is_carried_cm-1": {"50%": 50, "90%": 310}, "percent_of_heat_by_frequency_cm-1": {"0 to 50": 50, "50 to 100": 24, "100 to 150": 10, "150 to 200": 3, "200 to 250": 1, "250 to 300": 2, "300 to 350": 2, "350 to 400": 3, "400 to 450": 3, "over 450": 3}, "percent_of_heat_by_branch": {"1": 23, "2": 23, "3": 18, "4": 5, "5": 5, "6": 2, "7 to 21": 23}, "modes_that_carry_the_most_heat": [{"branch": 1, "at": "q = (1/13, 0, 0)", "equivalent_wavevectors": 6, "frequency_cm-1": 17, "speed_km_per_s": 2.8, "lifetime_ps": 53, "percent_of_heat": 5.0}, {"branch": 3, "at": "q = (1/13, 0, 0)", "equivalent_wavevectors": 6, "frequency_cm-1": 40, "speed_km_per_s": 5.2, "lifetime_ps": 14, "percent_of_heat": 4.5}, {"branch": 3, "at": "q = (1/13, 0, 1/3)", "equivalent_wavevectors": 6, "frequency_cm-1": 47, "speed_km_per_s": 5.2, "lifetime_ps": 13, "percent_of_heat": 3.7}, {"branch": 2, "at": "q = (0, 1/13, 1/3)", "equivalent_wavevectors": 6, "frequency_cm-1": 25, "speed_km_per_s": 2.8, "lifetime_ps": 39, "percent_of_heat": 3.2}, {"branch": 1, "at": "q = (0, 1/13, 1/3)", "equivalent_wavevectors": 6, "frequency_cm-1": 24, "speed_km_per_s": 2.7, "lifetime_ps": 32, "percent_of_heat": 2.3}, {"branch": 2, "at": "q = (1/13, 0, 0)", "equivalent_wavevectors": 6, "frequency_cm-1": 19, "speed_km_per_s": 2.7, "lifetime_ps": 25, "percent_of_heat": 2.2}, {"branch": 3, "at": "q = (0, 0, 1/3)", "equivalent_wavevectors": 2, "frequency_cm-1": 17, "speed_km_per_s": 4.1, "lifetime_ps": 54, "percent_of_heat": 1.8}, {"branch": 3, "at": "q = (0, 1/13, 1/3)", "equivalent_wavevectors": 6, "frequency_cm-1": 38, "speed_km_per_s": 4.3, "lifetime_ps": 8.7, "percent_of_heat": 1.7}], "heat_capacity_weighted_anharmonic_linewidth_percent_of_frequency": 7.6, "cubic_forces_at_classical_thermal_displacements_percent_of_harmonic": 17, "four_phonon_percent_of_heat_carrying_phonons_scattering": 17, "tunnelling_percent_of_conductivity": 16}, "structure": {"cell": {"a": 3.874, "c": 27.468}, "sites": [["Th", "3a", 0, 0, 0], ["Th", "6c", 0, 0, 0.2219], ["N", "6c", 0, 0, 0.1325], ["N", "6c", 0, 0, 0.377]], "relaxed_in": "r²SCAN", "starting_structure": "a measured one from the Crystallography Open Database"}, "ground_state": {"method": "r²SCAN", "program": "dft", "energy_above_hull_meV_per_atom": 0, "magnetic_order": "none"}, "notes_on_the_results": {"notes": ["The conductivity would be 19% higher without four-phonon scattering, and unchanged in the relaxation-time approximation.", "Our own correction for the longest sound waves, which phono3py's mesh samples poorly, gives 10% of the conductivity.", "Tunnelling isn't calculated again for the mean values without four-phonon scattering, with one isotope of each element and in grains, but is held at 0.44 W/(m K).", "By the fitted force constants, the lowest optical mode at Γ is 62 cm⁻¹, moving the atoms mostly perpendicular to c, with 97% of its kinetic energy on Th (64% on Th1 and 33% on Th2); and the lowest mode of the waves that double the cell, at q = (0, 0, 3/2), is 38 cm⁻¹, moving the atoms mostly perpendicular to c, with 95% of its kinetic energy on Th (95% on Th2). Under 40 cm⁻¹ the fit can be off by tens of cm⁻¹, and can hide a weak instability.", "At 600 K its phonons are strongly damped. Heat then also shifts their frequencies, which is left out, and can change the value by a third or more.", "A separate calculation of its harmonic spectrum, by frozen waves, found no imaginary mode at its own wavevectors."]}, "run_times": {"this_property": ["Drawing of randomly displaced supercells: 1 s on 4 vCPUs (Intel Xeon).", "r²SCAN single point, 110 runs: from 16 s (21 atoms, 18 k-points) to 42 s (35 atoms, 12 k-points) on 4 vCPUs (AMD EPYC), summing to 54 min.", "r²SCAN single point, 8 runs: from 14 s (21 atoms, 48 k-points) to 27 s (35 atoms, 36 k-points) on 16 vCPUs (AMD EPYC), summing to 2.4 min.", "r²SCAN DFPT permittivity and Born charges with their ground state (7 atoms, 121 k-points, further k-points of its own for the field's response): 20 s on 4 vCPUs (AMD EPYC).", "phono3py and FourPhonon, phonon Boltzmann transport with three-phonon scattering and randomly sampled four-phonon processes, after a fit of force constants to given forces (7 atoms, 1,521 three-phonon q-points): 3.8 min on 16 vCPUs (Intel Xeon).", "Together these used 5.3 vCPU-hours."]}}